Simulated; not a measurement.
{"formula": "SrSi2B2O8", "space_group": "Pnma", "property": "effective masses", "method": {"name": "r²SCAN without spin–orbit coupling or phonons, as the bare bands' conductivity masses, averaged over each edge's carriers at 300 K", "program": "The DFT code and BoltzTraP2 26.3.1", "known_error": "We have no test on bands as narrow as its holes', whose masses depend strongly on the functional, and whose real carriers often hop as small polarons, while in our tests the electrons' masses of 12 semiconductors were 8% off HSE06's."}, "notes": ["A carrier's mass is the harmonic mean over directions.", "The distance to the next band is the least at one k-point, among the states within 0.1 eV of the edge.", "Values are capped at 50 mₑ. A heavier mass is only rough, and the interpolation's noise can make it far too light.", "Coordinates of k are in the reciprocal axes of the conventional cell.", "The remaining notes are on the crystal's structure and ground state.", "The gap in r²SCAN is typically 20 to 30% too narrow, by our tests."], "caution": "Some of these results are doubtful; see the notes after them.", "values": {"electron_mass_mₑ": 0.53, "electron_masses_by_direction_mₑ": {"along a": 0.51, "along c": 0.54, "along b": 0.55}, "electron_density_of_states_mass_mₑ": 0.53, "effective_density_of_conduction_states_at_300_K_per_cm3": 9.6e+18, "conduction_bottom_at": "Γ", "distance_to_the_next_conduction_band_eV": 1.25, "hole_mass_mₑ": 18, "hole_masses_by_direction_mₑ": {"along b": 10, "along a": 19, "along c": "over 50"}, "hole_density_of_states_mass_mₑ": 20, "effective_density_of_valence_states_at_300_K_per_cm3": 2.3e+21, "valence_top_at": "zone-boundary point k = (0, 0, 0.5)", "distance_to_the_next_valence_band_eV": 0.0}, "structure": {"cell": {"a": 8.154, "b": 7.93, "c": 8.94}, "sites": [["Sr", "4c", 0.1127, 0.25, 0.0786], ["Si", "8d", 0.0611, 0.059, 0.6914], ["B", "8d", 0.235, 0.0819, 0.4158], ["O", "4c", 0.3048, 0.25, 0.4124], ["O", "4c", 0.4924, 0.25, 0.8268], ["O", "8d", 0.0895, 0.0726, 0.3213], ["O", "8d", 0.1344, 0.0359, 0.8594], ["O", "8d", 0.2007, 0.0176, 0.568]], "relaxed_in": "r²SCAN", "starting_structure": "a measured one from the Crystallography Open Database"}, "ground_state": {"method": "r²SCAN", "program": "dft", "energy_above_hull_meV_per_atom": 0, "magnetic_order": "none"}, "notes_on_the_results": {"notes": ["The valence band comes within 0.02 eV of its top at Γ too.", "Holes, whose edge lies at the zone-boundary point k = (0, 0, 0.5): 10.4 mₑ along b, 18.8 along a and 75 along c, with a harmonic mean of 18.4. Their band comes within 0.02 eV of that edge at Γ, where the gap counts as direct. Their density-of-states mass, with all bands and valleys, is 20.2 mₑ. Two bands meet at the edge.", "A check of the slopes at some points suggests that the interpolation makes the holes about 7% too light."]}, "run_times": {"this_property": ["r²SCAN single point with band energies, 6 runs (52 atoms, 3×3×3 k-mesh): from 10 s (bands at 1 k-point) to 66 s (bands at 320 k-points) on 16 vCPUs (AMD EPYC), summing to 4.2 min.", "BoltzTraP2, band interpolation and Boltzmann transport (52 atoms, 8 bands, 377 irreducible k-points): 3 s on 4 vCPUs (Intel Xeon).", "Together these used 67 vCPU-minutes."]}}